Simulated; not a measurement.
{"formula": "Sr4NTe2", "space_group": "I4/mmm", "property": "relaxed structure and formation energy", "method": {"name": "r²SCAN+rVV10", "program": "dft"}, "notes": ["A learned potential took the relaxation's first steps, and DFT finished it. No distortion of lower symmetry was looked for, except any that an order of spins or orbitals brings, so the crystal may be unstable against one.", "The values with spin–orbit coupling rest on a further run, with no atom moved. All the others leave it out.", "The hull is built from a list of measured and predicted phases of these elements, in the same method. Most of those were relaxed by a learned potential and then loosely by DFT, which in a few left the potential's cell as it was.", "The states at the Fermi level are averaged over about 0.1 eV.", "A label such as Sr1 counts that element's sites, in the structure's order.", "Our list of phases has no other structure of this formula, so none was compared."], "structure": {"cell": {"a": 5.111, "c": 16.525}, "sites": [["Sr", "4c", 0, 0.5, 0], ["Sr", "4e", 0, 0, 0.1582], ["N", "2a", 0, 0, 0], ["Te", "4e", 0, 0, 0.3598]], "relaxed_in": "r²SCAN+rVV10", "before_relaxation": {"source": "a calculated one from the Alexandria database", "space_group": "I4/mmm", "cell": {"a": 5.213, "c": 16.576}, "sites": [["Sr", "4c", 0, 0.5, 0], ["Sr", "4e", 0, 0, 0.158], ["N", "2a", 0, 0, 0], ["Te", "4e", 0, 0, 0.3606]]}}, "values": {"formation_energy_eV_per_atom": -1.385, "energy_above_hull_meV_per_atom": 102, "cohesive_energy_eV_per_atom": 3.9, "band_gap_eV": 0.0, "states_at_fermi_level_per_eV_per_atom": 0.4, "unenhanced_sommerfeld_coefficient_mJ_per_K2_per_mol_of_atoms": 0.95, "density_g_per_cm3": 4.77, "volume_Å3_per_atom": 30.83, "magnetic_order": "none", "formation_energy_with_spin_orbit_eV_per_atom": -1.379, "band_gap_with_spin_orbit_eV": 0.0, "states_at_fermi_level_with_spin_orbit_per_eV_per_atom": 0.4, "dimensions_of_bonding": 3, "is_polar": false, "nearest_neighbours_Å": {"Sr–N": 2.56, "Sr–Te": 3.33}, "neighbours": {"Sr1": "2 N at 2.56 Å (180° apart) and 4 Te at 3.45 Å [SrN₂Te₄ octahedron, angles 84 to 96°]", "Sr2": "1 N at 2.61 Å and 5 Te (1 at 3.33 and 4 at 3.63 Å) [SrNTe₅ octahedron, angles 85 to 95°]", "N": "6 Sr (4 at 2.56 and 2 at 2.61 Å)", "Te": "9 Sr (1 at 3.33, 4 at 3.45 and 4 at 3.63 Å)"}, "shortest_distances_of_other_pairs_Å": {"Sr–Sr": 3.61}, "lowest_mixture_of_other_formulas": [{"formula": "Sr6N2Te3", "space_group": "R-3c", "share_of_atoms": 0.786, "formation_energy_eV_per_atom": -1.521, "structure_is_by_analogy": true}, {"formula": "SrTe", "space_group": "Fm-3m", "share_of_atoms": 0.143, "formation_energy_eV_per_atom": -2.04, "structure_is_from": "the Materials Project"}, {"formula": "Sr", "share_of_atoms": 0.071}], "energy_above_that_mixture_meV_per_atom": 102}, "notes_on_the_results": {"notes": ["Through its 2 N and 4 Te, Sr1 shares faces with 8 Sr, edges with 2 Sr, and corners with 14 Sr (Sr–N/Te–Sr 125 to 180°). Through its 1 N and 5 Te, Sr2 shares faces with 4 Sr, edges with 8 Sr, and corners with 17 Sr (Sr–N/Te–Sr 125 to 180°).", "The formation energy is relative to fcc Sr (ferromagnetic in r²SCAN+rVV10, unlike the real metal; the moments lower that metal by about 8 meV per Sr atom), N₂ molecules and trigonal Te.", "No moments survive from a start with parallel spins. The first, coarse run had moments, which died in the relaxation."], "on_the_method": {"known_error": "On compounds with a large volume per atom in our tests, it missed measured formation enthalpies by 0.06 eV per atom and volumes by 1.7% on average. Its competing phases and elements may have used any of our builds. Put on one zero, their energies agreed within 0.13 meV per atom in nine of ten, but about one magnetic run in fifty ended in another state."}}, "run_times": {"relaxation_and_ground_state": ["The learned potential PET-MAD, first guess at the structure, which DFT may not use (7 atoms): 11 s on 4 vCPUs (Intel Xeon).", "r²SCAN+rVV10 single point, 4 runs (7 atoms): from 11 s (147 k-points, light settings) to 20 s (392 k-points) on 4 vCPUs (Intel Xeon), summing to 62 s.", "r²SCAN+rVV10 relaxation (7 atoms, 200 k-points, spin-polarised, 4 steps): 16 s on 16 vCPUs (Intel Xeon).", "r²SCAN+rVV10 single point with band energies (7 atoms, 243 k-points, bands at 111 k-points): 5 s on 16 vCPUs (AMD EPYC).", "r²SCAN+rVV10 single point with density of states (7 atoms, 147 k-points, 1,176-point k-mesh for the density of states): 8 s on 16 vCPUs (AMD EPYC).", "r²SCAN+rVV10+SOC single point with density of states (7 atoms, 147 k-points, 1,176-point k-mesh for the density of states): 15 s on 16 vCPUs (AMD EPYC).", "Together these used 17 vCPU-minutes."]}}